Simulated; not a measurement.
{"formula": "Ba2LaTaO6", "space_group": "R-3", "property": "band gap", "method": {"name": "HSE06, without phonons or spin–orbit coupling, but for the values that name the coupling", "program": "dft"}, "notes": ["HSE06's band edges were sought on its k-mesh, at points where the ground state's bands lie at or near their edges, and where its own levels pointed to a narrower gap. So a place that symmetry doesn't fix is usually taken from those bands, and is only rough.", "The change that spin–orbit coupling makes to the gap is from HSE06 made self-consistent with it.", "Coordinates of k are in the reciprocal axes of the conventional cell."], "values": {"band_gap_eV": 5.16, "gap_type": "indirect", "valence_top_at": "near k = (0.17, 0.37, 1.09)", "conduction_bottom_at": "Γ", "least_direct_gap_eV": 5.28, "least_direct_gap_at": "zone-boundary point k = (0, 0.5, 1)", "band_gap_with_spin_orbit_eV": 5.13, "least_direct_gap_with_spin_orbit_eV": 5.27}, "structure": {"cell": {"a": 6.156, "c": 14.806}, "sites": [["Ba", "6c", 0, 0, 0.2525], ["La", "3a", 0, 0, 0], ["Ta", "3b", 0, 0, 0.5], ["O", "18f", 0.034, 0.4571, 0.2444]], "relaxed_in": "r²SCAN", "starting_structure": "a calculated one from the Materials Project"}, "ground_state": {"method": "r²SCAN", "program": "dft", "energy_above_hull_meV_per_atom": 0, "band_gap_eV": 4.21, "band_gap_with_spin_orbit_eV": 4.17, "magnetic_order": "none"}, "notes_on_the_results": {"on_the_method": {"known_error": "In our tests on 35 oxides of early transition metals to which it gave over 4 eV, HSE06's gap was always wider than the measured one, mostly an edge of absorption, by 1.0 eV on average."}}, "run_times": {"this_property": ["HSE06 single point with band energies (10 atoms, 3×3×3 k-mesh, bands at 2 k-points): 12 s on 16 vCPUs (Intel Xeon).", "HSE06+SOC single point with band energies (10 atoms, 3×3×3 k-mesh, bands at 2 k-points): 54 s on 16 vCPUs (AMD EPYC).", "Together these used 18 vCPU-minutes."]}}